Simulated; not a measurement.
{"title": "Hydrogen abstraction by a radical, on α-cristobalite SiO₂(101) with 4.9 single silanols per nm²: first SiH₂Me₂ binds at O–H and loses H as H₂; and in this step the radical O takes a hydrogen from the grafted group's central atom", "sort": "hydrogen abstraction by a radical", "process": "Steps of this sort occur in a plasma's half-cycle of atomic layer deposition. These molecules and this surface are one of many combinations that were calculated for comparison, and need not be a working process.", "equation": "O–SiHMe₂* + O → O–SiMe₂* + OH", "notation": "A star marks what is bound to the surface. The atoms before a grafted atom count the surface's hydrogens that its ligands have taken, and it may be bonded to more. Me is methyl.", "surface": "α-cristobalite SiO₂(101) with 4.9 single silanols per nm², carrying the product of O–H* + SiH₂Me₂ → O–SiHMe₂* + H₂. Its Si atom is bonded to one O of the face's own", "molecules": ["SiH₂Me₂, dimethylsilane", "O, oxygen atom"], "series": [{"series": "on α-cristobalite SiO₂(101) with 4.9 single silanols per nm²: first a precursor of Si binds at O–H and loses H as H₂; and in this step the radical O takes a hydrogen from the grafted group's central atom", "what_changes": "the rest of the precursor", "here": "SiH₂Me₂"}, {"series": "on α-cristobalite SiO₂(101) with 4.9 single silanols per nm²: first SiH₂Me₂ binds at O–H and loses H as H₂; and in this step the radical R takes a hydrogen from the grafted group's central atom", "what_changes": "the radical R", "here": "O"}], "method": {"slab": "The slab was cut from the bulk crystal, with two sheets of tetrahedra. Its lowest layers are held at the bulk's places, and their cut bonds are capped with H. Its top was annealed with the learned potential PET-MAD-S 1.6, and r²SCAN+rVV10 then chose among several forms. The cell has r²SCAN+rVV10's own lattice constants. For this record DFT relaxed all but the 40 held atoms of the slab's 121 (Si₃₃C₂H₂₂O₆₄), in a periodic cell of 12.86 by 12.86 Å at 99° (1.63 nm²) that is 25 Å high. Any DFT that went into making the slab beforehand, as for its lattice constants, was done in our DFT code, another plane-wave PAW code.", "dft": "Plane-wave PAW DFT in VASP 6.6.1, with a cutoff of 500 eV, the Γ point alone, Gaussian smearing of 0.01 eV and a dipole correction. Each gas is one molecule in a box, at the same cutoff. The PAW datasets are VASP's C_GW_new, H_GW, O_GW_new and Si, whose projectors are applied in real space on slabs. Structures were converged on r²SCAN+rVV10's own forces, to 0.03 eV/Å unless a doubt says otherwise, by our optimiser, in which a learned potential only chooses the next point. Each energy is then a single point from a fresh start, with its total moment held at a whole number. Where a closed shell on a slab had orbitals that polarise easily, or a narrow gap, a start with opposed moments was tried too, and a triplet if that won, if the gap was narrow or, in r²SCAN+rVV10, if one atom had filled and empty levels close together. A molecule with a small gap was tried at other total moments. Other methods began from r²SCAN+rVV10's moments, and on a slab kept an open shell's total. The lowest state is given, and that search can miss a lower one. The values in HSE06-D3(BJ), rev-vdW-DF2 and RPBE are such single points on r²SCAN+rVV10's structures, and not those methods' own minima or saddles. RPBE has no dispersion term, so can put a state that dispersion binds, as it does a large adsorbed molecule, far too high. Short launches in RPBE start each run, seed its spins, and print the charges of r²SCAN+rVV10's orbitals, which they then hold still. Their energies and forces, of which VASP can warn, aren't used.", "search": "The radical was set down by rule at the most open site, and the path was sought in DFT from there, with no wider search. Another path, or another reaction altogether, may exist.", "clusters": "A value “on a cluster” is the slab's in HSE06-D3(BJ), plus the named method's less HSE06-D3(BJ)'s on C2H8O2Si, which is cut from each structure around the reacting atoms, with H on its 1 cut bonds. A gas is its own cluster. Those runs are PySCF's, all-electron and scalar-relativistic (X2C), with density fitting and no counterpoise correction. The functionals are in x2c-TZVPPall with added diffuse functions, and the VV10 and rVV10 terms are evaluated on densities that were converged without them. CCSD(T) is on restricted Hartree–Fock orbitals in x2c-TZVPPall, with a frozen core, and without the empty natural orbitals that MP2 and HSE06 hardly fill. MP2 adds those orbitals and the step to x2c-QZVPPall with diffuse functions, without extrapolating. Whatever the cluster leaves out, such as most of a molecule's binding by dispersion, stays the hybrid's. In six other cases, ωB97M-V's values on a cluster lay a mean 0.07 eV (6%) from its values on the whole slab in our DFT code, mostly binding more, and 0.19 eV (25%) for one adsorption.", "zero_point_terms": "They are harmonic, from the vibrations of 12 atoms at and around the reacting bonds, with all the others held. Each is for r²SCAN+rVV10's own states, and needn't suit a method whose value is between others. DFT's are from central differences of 0.03 Å, which soften the turning of an X–H, so that a free H₂'s or HF's reads up to about 200i cm⁻¹. "}, "known_errors": ["This sort of step hasn't been checked against measurements. Where 17 of our saddles' energies from the gas were set against experiments, mostly for small molecules on silicon and metals, r²SCAN+rVV10 was off by 0.38 eV on average (70% of their mean size), and too low in 16. On the same structures the error was 0.30 eV (55%) in rev-vdW-DF2, 0.28 eV (51%) in RPBE. These checks, and any counts of repeated searches, are from calculations in our DFT code, another code. On our DFT code's structures for 81 cases, VASP's barriers and energies differed from that code's by a mean 0.016 eV in r²SCAN+rVV10 (1.4% of their mean size), by 0.009 eV or less in HSE06-D3(BJ) and RPBE (under 1%), and by 0.031 eV in rev-vdW-DF2 (3%). In the 38 quickest of 64 cases that were repeated whole, r²SCAN+rVV10's values differed by a median 0.013 eV (1%). But three of those searches ended with another path or site, and had values up to fourfold, or 1.5 eV, apart.", "In our DFT code, a finer k-mesh moved barriers and reaction energies by under 0.01 eV on average (under 1%), and by 0.17 eV at most.", "Energies are electronic ones, extrapolated to no smearing, with no zero-point, thermal or entropy terms and no spin–orbit coupling. They hold for this slab and coverage, and the slab's size wasn't varied for this case."], "doubts": ["Some of these results are doubtful; see the notes after them."], "reacting_bonds": {"site_and_mechanism": "from a SiH bonded to two C and one O", "bonds_to_form": ["O122–H113"], "bonds_to_break": ["Si112–H113"]}, "outcome": "No barrier was found along this path. DFT followed it downhill to the reacted state. It starts 0.12 eV below the reactants apart, with the gas's nearest atom 2.1 Å from one of the surface's.", "values": [{"quantity": "barrier from the path's start to its end", "definition": "No saddle was found, in r²SCAN+rVV10. The other methods didn't test that.", "eV": null, "withheld_because": ["Relaxed again in a lower electronic state, the path's end reacted further, so it isn't the equation's product."]}, {"quantity": "largest rise", "definition": "Each method's own largest rise from one state to a later one, between the reactants and the products, among the states that it calculated. In r²SCAN+rVV10 it's from the path's end to the products apart.", "eV": null, "withheld_because": ["Relaxed again in a lower electronic state, the path's end reacted further, so it isn't the equation's product."]}, {"quantity": "reaction energy", "definition": "The energy of the products apart less that of the reactants apart. It's negative where the step releases energy. The surface after was relaxed from this path's end, and may not be in its lowest form.", "eV": {"r²SCAN+rVV10": -0.54, "CCSD(T) on a cluster": null, "HSE06-D3(BJ)": -0.47, "rev-vdW-DF2": -0.61, "RPBE": -0.69, "ωB97M-V on a cluster": null}, "agreement": "The slab's 3 methods with dispersion agree on the sign, and span 0.14 eV, or 26% of r²SCAN+rVV10's value. RPBE, without dispersion, has the same sign as r²SCAN+rVV10.", "zero_point_term_to_add_eV": {"r²SCAN+rVV10": -0.04}}, {"quantity": "reaction energy before anything leaves", "definition": "The energy of the path's end less that of the reactants apart.", "eV": null, "withheld_because": ["Relaxed again in a lower electronic state, the path's end reacted further, so it isn't the equation's product."]}, {"quantity": "desorption energy of what leaves", "definition": "The energy of the products apart less that of the path's end. It includes the surface's relaxation afterwards, and no barrier to it was searched for.", "eV": null, "withheld_because": ["Relaxed again in a lower electronic state, the path's end reacted further, so it isn't the equation's product."]}], "notes": ["A separate search over sites and conformers found no product of this equation alone that lies more than 0.05 eV below this path's.", "CCSD(T) on a cluster gave no energy for the arriving gas. A closed shell or a doublet on the cluster can't stand for the slab's spin.", "ωB97M-V on a cluster gave no energy for the arriving gas. A closed shell or a doublet on the cluster can't stand for the slab's spin.", "HSE06-D3(BJ)'s exact exchange is on VASP's coarser grid (PRECFOCK = Fast). "], "states": {"about": "All of these are r²SCAN+rVV10's, unless a key names another method. An atom's number is its place in the cell, and a bonded neighbour is any atom within about 1.3 times the sum of the covalent radii, which at a saddle can be a mere contact. Energies count from the surface before the step, with any arriving gas far away. Stiff vibrations are the harmonic ones above 1300 cm⁻¹, of the atoms around the reacting bonds alone. An atom's moment is that within its Voronoi cell. A slab's gap and edges are those of the whole thin slab at its k-points, surface states and underside included, so they aren't the material's own. Where a molecule has no bound empty level, its LUMO is a state of its box. The dipole is the whole cell's, and is positive where its positive end is on top. Bader's charges are from VASP's smooth valence density, in basins that critic2 found, and in tests lay up to 0.23 e from those of our DFT code (about 6% of Si's, and 10% of H's). ", "in_order": [{"state": "the surface before the step", "is": "a minimum", "lengths_Å": {"Si112–H113": 1.49}, "bonded_neighbours_Å": {"Si112": "H113 1.49, O98 1.66, C118 1.85, C114 1.86", "H113": "Si112 1.49"}, "bader_charges_e": {"Si112": 2.86, "H113": -0.67}, "gap_eV": {"r²SCAN+rVV10": 6.19, "HSE06-D3(BJ)": 7.05}, "band_edges_from_the_vacuum_eV": {"r²SCAN+rVV10": {"highest_filled": -7.6, "lowest_empty": -1.4}, "HSE06-D3(BJ)": {"highest_filled": -8.27, "lowest_empty": -1.22}}, "dipole_e_Å": 0.05}, {"state": "the arriving gas", "is": "an atom of O", "bonded_neighbours_Å": {"O122": "none"}, "bader_charges_e": {"O122": 0.0}, "moments_muB": {"molecule": 2.0, "O122": 2.0}}, {"state": "the path's start", "is": "no minimum, but the point from which DFT's free relaxation began, as a rule placed it", "energy_eV": -0.12, "lengths_Å": {"O122–H113": 2.11, "Si112–H113": 1.51}}, {"state": "the path's end", "is": "a minimum", "lengths_Å": {"O122–H113": 0.98, "Si112–H113": 2.23}, "bonded_neighbours_Å": {"Si112": "O98 1.65, O122 1.65, C114 1.84, C118 1.85", "H113": "O122 0.98", "O122": "H113 0.98, Si112 1.65"}, "bader_charges_e": {"Si112": 3.01, "H113": 0.7, "O122": -1.52}, "gap_eV": {"r²SCAN+rVV10": 6.02, "HSE06-D3(BJ)": 6.85}, "dipole_e_Å": 0.14, "other_bonds_since_the_reactants": "Si112–O122 formed"}, {"state": "the surface after the step", "is": "a minimum", "bonded_neighbours_Å": {"Si112": "O98 1.65, C118 1.87, C114 1.87"}, "bader_charges_e": {"Si112": 2.18}, "moments_muB": {"cell": 1.0, "Si112": 0.61, "H104": 0.11}, "gap_eV": {"r²SCAN+rVV10": 2.4, "HSE06-D3(BJ)": 2.92}, "band_edges_from_the_vacuum_eV": {"r²SCAN+rVV10": {"highest_filled": -4.82, "lowest_empty": -2.42}, "HSE06-D3(BJ)": {"highest_filled": -5.23, "lowest_empty": -2.31}}, "dipole_e_Å": 0.2}, {"state": "the leaving gas", "is": "a molecule of HO", "lengths_Å": {"O122–H113": 0.97}, "stiff_vibrations_per_cm": [3684], "bonded_neighbours_Å": {"H113": "O122 0.97", "O122": "H113 0.97"}, "bader_charges_e": {"H113": 0.59, "O122": -0.59}, "moments_muB": {"molecule": 1.0, "O122": 0.95}, "homo_lumo_gap_eV": {"r²SCAN+rVV10": 2.34, "HSE06-D3(BJ)": 4.09}}]}, "structures": {"about": "Positions in Å of the reacting groups and the atoms that hold them, with the vacuum along +z. The slab is periodic in its plane, so two bonded atoms may be printed a cell apart. The minima and saddles are r²SCAN+rVV10's.", "the path's start": "O98 1.23 11.31 13.85; Si112 0.88 11.00 15.43; H113 0.54 12.35 16.03; C114 -0.59 9.87 15.55; C118 2.38 10.32 16.27; O122 0.00 13.95 17.30", "the path's end": "O98 1.19 11.18 13.88; Si112 0.44 11.51 15.32; H113 0.22 13.69 14.94; C114 -0.81 10.22 15.71; C118 1.80 11.65 16.57; O122 -0.36 12.95 15.19"}, "notes_on_the_results": {"doubts": ["A lower electronic state turned up at the path's end, and was relaxed there. The path itself was followed in a higher one.", "The total spin changes between the path's start and the path's end. The crossing between the spin states wasn't calculated, and may lie higher or slow the step."]}, "run_times": ["search for the lowest product with the learned potential PET-MAD and D3(BJ), 2 runs (122 to 123 atoms): 508 to 875 s each on 16 vCPUs (AMD EPYC).", "first guesses at the step's saddles with the learned potential PET-MAD and D3(BJ) (123 atoms): 460 s on 16 vCPUs (AMD EPYC).", "relaxations with a learned potential, and not DFT (121 atoms): 35 s on one shared H100.", "checks of the proposed structures with the learned potential PET-MAD and D3(BJ) (123 atoms): 45 s on 8 vCPUs (AMD EPYC).", "single points of a molecule or a capped cluster in HSE06-D3(BJ), ωB97M-V, r²SCAN+rVV10, in a triple-zeta basis, in PySCF, 4 runs (2 to 13 atoms): 16 to 129 s each on 8 vCPUs (AMD EPYC, Intel Xeon).", "CCSD(T) of a molecule or a capped cluster in a triple-zeta basis, with MP2 in a quadruple-zeta one, in PySCF, 3 runs (2 to 13 atoms): 22 to 93 s each on 8 vCPUs (AMD EPYC).", "CCSD(T) of a molecule or a capped cluster in a triple-zeta basis, with MP2 in a quadruple-zeta one, in PySCF (11 atoms): 100 s on 16 vCPUs (AMD EPYC)."]}